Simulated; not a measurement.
{"formula": "Sr2InBi2", "space_group": "Cmc2_1", "property": "electric field gradients and quadrupole couplings", "method": {"name": "r²SCAN+rVV10", "program": "dft", "known_error": "In our tests on 74 crystals, 83 quadrupole couplings of various elements lay typically 10% from the measured ones, and within 25% four times in five, though small ones can be far off."}, "notes": ["The gradients are for atoms at rest. Vzz is the tensor's principal value of largest size. A coupling is the size of eQVzz/h, for the isotope's tabulated quadrupole moment Q (Stone, IAEA, INDC(NDS)-0833, 2021, and for Bi arXiv:2503.19488). A site's number counts its element's sites in the structure's order. The gradients are calculated with harder PAW data than usual, which can change the gradients at elements other than Bi by about a tenth.", "Spin–orbit coupling is left out, which can move the gradients at and beside In and Bi. In our tests it moved some heavy elements' by next to nothing, and Bi's in Bi₂Se₃ by over half."], "caution": "Some of these results are doubtful; see the notes after them.", "structure": {"cell": {"a": 5.402, "b": 17.634, "c": 7.441}, "sites": [["Sr", "4a", 0, 0.0106, 0], ["Sr", "4a", 0, 0.2062, 0.2836], ["In", "4a", 0, 0.4006, 0.1763], ["Bi", "4a", 0, 0.1683, 0.7516], ["Bi", "4a", 0, 0.4269, 0.7633]], "relaxed_in": "r²SCAN+rVV10", "starting_structure": "a calculated one from the Alexandria database"}, "values": {"sites": {"Sr1": {"Vzz_1e21_V_per_m2": 2.77, "asymmetry": 0.46, "isotope": "87Sr", "quadrupole_coupling_size_MHz": 20.4, "highest_NQR_line_MHz": 3.35}, "Sr2": {"Vzz_1e21_V_per_m2": 1.93, "asymmetry": 0.97, "isotope": "87Sr", "quadrupole_coupling_size_MHz": 14.2, "highest_NQR_line_MHz": 2.18}, "In": {"Vzz_1e21_V_per_m2": 7.58, "asymmetry": 0.7, "isotope": "115In", "quadrupole_coupling_size_MHz": 141, "highest_NQR_line_MHz": 22.6}, "Bi1": {"Vzz_1e21_V_per_m2": 61.2, "asymmetry": 0.51, "Vzz_axis": "along a", "isotope": "209Bi", "quadrupole_coupling_size_MHz": 625, "highest_NQR_line_MHz": 102}, "Bi2": {"Vzz_1e21_V_per_m2": 33.3, "asymmetry": 0.88, "Vzz_axis": "at 19° to its shortest bond (to In)", "isotope": "209Bi", "quadrupole_coupling_size_MHz": 340, "highest_NQR_line_MHz": 53.0}}}, "ground_state": {"method": "r²SCAN+rVV10", "program": "dft", "energy_above_hull_meV_per_atom": 84, "magnetic_order": "none"}, "notes_on_the_results": {"notes": ["By Löwdin's projections, Bi1's p orbital along the axis of Vzz holds 1.01 electrons, and the two across it 1.35 each on average; Bi2's p orbital along the axis of Vzz holds 1.08 electrons, and the two across it 1.28 each on average. These counts move charge from anions to cations, so they compare only between sites with like neighbours, and to about 0.03 electron. In our tests such counts followed large changes of a gradient, but not always those of about 10%.", "At Sr1, Sr2 and In, a coarser mesh of k-points may change the gradient by up to a quarter, or by 0.04 × 10²¹ V/m² where it is small.", "Where the asymmetry is near 1, Vzz's sign and axis say little.", "The remaining notes are on the crystal's structure and ground state.", "Spin–orbit coupling takes the ground state's density of states at the Fermi level from 0.21 to 0.27 per eV per atom."]}, "run_times": {"this_property": ["r²SCAN+rVV10 single point with electric field gradients, 2 runs (10 atoms, 800 eV cutoff): 56 s (560 k-points) and 2.7 min (1,200 k-points) on 16 vCPUs.", "r²SCAN+rVV10 single point (10 atoms, 270 k-points): 26 s on 16 vCPUs (Intel Xeon).", "Together these used 65 vCPU-minutes."]}}